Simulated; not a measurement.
{"formula": "Sc0.5Hf0.5N", "space_group": "Fm-3m", "property": "random alloy", "of": {"alloy": "Sc1-xHfxN", "x": 0.5}, "method": {"name": "r²SCAN on a special quasirandom cell of 60 atoms, at 0 K and without the entropy of mixing", "program": "The DFT code (the second only in the runs whose times name it), and icet 4.0 for the arrangement", "known_error": "We have no test on such alloys, and in our tests on six alloys of two metals, the mixing energy missed the measured or fitted one by 17 meV per atom on average, and by 48 in Cu–Au."}, "notes": ["Sc and Hf differ by an odd number of valence electrons. The cell has no spin and no defect to compensate that, where a real alloy may trap or compensate its carriers.", "The distances are means over each shared site's 6 nearest atoms."], "values": {"mixing_energy_meV_per_atom": -76.7, "interaction_parameter_eV_per_shared_site": -0.614, "formation_energy_eV_per_atom": -2.106, "density_g_per_cm3": 9.12, "volume_Å3_per_atom": 11.45, "volume_above_vegards_law_percent": -0.3, "mean_nearest_neighbour_distances_Å": {"Sc–N": 2.26, "Hf–N": 2.25}}, "structure": {"cell": {"a": 4.507}, "sites": [[{"Sc": 0.5, "Hf": 0.5}, "4a", 0, 0, 0], ["N", "4b", 0.5, 0.5, 0.5]], "relaxed_in": "r²SCAN", "starting_structure": "one between the relaxed ScN and HfN, both begun in the structure of ScN, which is a measured one from the Crystallography Open Database"}, "ground_state": {"method": "r²SCAN", "program": "dft", "energy_above_hull_meV_per_atom": null}, "notes_on_the_results": {"notes": ["The cell has no gap in r²SCAN, so HSE06 wasn't run.", "The mixing energy takes the end members on the cell's own k-points, and would be −77.1 meV per atom with them on their usual meshes. In our tests on small cells of metals, the k-points left errors of up to 4 meV per atom in the mixing energy.", "Neither end member was found to have moments. The cell was relaxed without spin. It was then started from 3 μB on each Hf, all parallel, with its atoms held and on its relaxation's k-points, and the spins died away. No other start was tried.", "The structure is the supercell's average, in ScN's symmetry, and the atoms lie up to 0.04 Å from its sites. A learned potential took the relaxation's first steps, and DFT finished it.", "The formation energy is relative to hcp Hf, hcp Sc (ferromagnetic in r²SCAN, unlike the real metal; the moments lower it by about 40 meV per atom) and N₂ molecules."]}, "run_times": {"this_property": ["r²SCAN single point, 11 runs (2 atoms): from 1 s (7×7×7 k-mesh, spin-polarised) to 13 s (4,500 k-points) on 4 vCPUs, summing to 42 s.", "r²SCAN single point (60 atoms, 150 k-points): 10 min on 16 vCPUs (AMD EPYC).", "r²SCAN relaxation, 3 runs (2 atoms): from 2 s (9×9×9 k-mesh, 4 steps) to 11 s (16×16×16 k-mesh, 4 steps) on 4 vCPUs (Intel Xeon), summing to 21 s.", "r²SCAN relaxation (60 atoms, 4×4×4 k-mesh, 5 steps): 22 min on 16 vCPUs (AMD EPYC).", "r²SCAN single point with band energies, 3 runs (2 atoms): from 1 s (10×10×10 k-mesh, bands at 12 k-points) to 4 s (12×12×12 k-mesh, bands at 298 k-points) on 4 vCPUs (Intel Xeon), summing to 7 s.", "The learned potential PET-MAD, first guess at the structure, which DFT may not use (2 atoms): 16 s on 4 vCPUs (AMD EPYC).", "The learned potential PET-MAD, relaxations of the shaken end members, with the choice of their supercell (60 atoms): 29 s on 4 vCPUs (AMD EPYC).", "icet and the learned potential PET-MAD, search for a special quasirandom structure, and its relaxation to start DFT from (60 atoms): 30 s on 4 vCPUs (AMD EPYC).", "r²SCAN single point (60 atoms, 4×4×4 k-mesh, spin-polarised): 3.6 min on 16 vCPUs (Intel Xeon).", "r²SCAN single point (60 atoms, 4×4×4 k-mesh): 4.8 min on 4 vCPUs (Intel Xeon).", "Together these used 10 vCPU-hours.", "Its runs, timed or not, include those on its pure end members."]}}